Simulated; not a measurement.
{"formula": "NbMn", "space_group": "Pm-3m", "property": "relaxed structure and formation energy", "method": {"name": "r²SCAN", "program": "dft", "known_error": "On alloys and other crystals with few anions or none in our tests, it missed measured formation enthalpies by 0.05 eV per atom and volumes by 1.5% on average. Its competing phases and elements may have used any of our builds. Put on one zero, their energies agreed within 0.13 meV per atom in nine of ten, but about one magnetic run in fifty ended in another state."}, "notes": ["A learned potential took the relaxation's first steps, and DFT finished it. No distortion of lower symmetry was looked for, except any that an order of spins or orbitals brings, so the crystal may be unstable against one.", "In our tests the cohesive energies of 22 transition metals missed by 0.4 eV per atom on average, and a compound carries its elements' errors in proportion.", "The states at the Fermi level are averaged over about 0.1 eV.", "The formation energy is relative to bcc Nb and antiferromagnetic δ-Mn (lower in r²SCAN than its usual form)."], "structure": {"cell": {"a": 3.051}, "sites": [["Nb", "1a", 0, 0, 0], ["Mn", "1b", 0.5, 0.5, 0.5]], "relaxed_in": "r²SCAN", "before_relaxation": {"source": "a calculated one, made by putting other elements into a structure from the Materials Project or the Crystallography Open Database and relaxing it with the learned potential PET-OMat", "space_group": "Pm-3m", "cell": {"a": 3.071}, "sites": [["Nb", "1a", 0, 0, 0], ["Mn", "1b", 0.5, 0.5, 0.5]]}}, "values": {"formation_energy_eV_per_atom": 0.02, "energy_above_hull_meV_per_atom": 62, "cohesive_energy_eV_per_atom": 4.81, "band_gap_eV": 0.0, "states_at_fermi_level_per_eV_per_atom": 0.3, "unenhanced_sommerfeld_coefficient_mJ_per_K2_per_mol_of_atoms": 0.7, "density_g_per_cm3": 8.64, "volume_Å3_per_atom": 14.2, "magnetic_order": "none", "dimensions_of_bonding": 3, "is_polar": false, "nearest_neighbours_Å": {"Nb–Mn": 2.64}, "neighbours": {"Nb": "8 Mn at 2.64 Å and 6 Nb at 3.05 Å", "Mn": "8 Nb at 2.64 Å and 6 Mn at 3.05 Å"}, "lowest_mixture_of_other_formulas": [{"formula": "NbMn2", "space_group": "P6_3/mmc", "share_of_atoms": 0.75, "formation_energy_eV_per_atom": -0.055, "structure_is_from": "the Materials Project"}, {"formula": "Nb", "share_of_atoms": 0.25}], "energy_above_that_mixture_meV_per_atom": 62}, "notes_on_the_results": {"notes": ["The hull is built from a list of measured and predicted phases of these elements, in the same method. Most of those were relaxed by a learned potential and then loosely by DFT, which in a few left the potential's cell as it was. Where a further search of such a phase's structure and magnetic order ended lower and lowers the hull, that result counts.", "Another structure of this formula, one built by analogy with a form of NbFe, in space group R-3m, lies 47 meV per atom below the crystal. That structure has a formation energy of −0.027 eV per atom and 15.5 Å³ per atom, and is listed with 26 atoms in its primitive cell. On its own mesh of k-points, that structure's gap is zero in r²SCAN.", "The relaxed crystal is itself among the listed phases, one built by analogy with a form of VMn.", "No lower state came from starting with parallel or opposed spins.", "Its electrons could fill whole bands, but these overlap the next by at least 1.68 eV."]}, "run_times": {"relaxation_and_ground_state": ["r²SCAN single point (2 atoms, 500 k-points, spin-polarised): 3 s on 4 vCPUs (AMD EPYC 9R45).", "r²SCAN relaxation, 2 runs (2 atoms): 8 s (8,788 k-points, 4 steps) and 15 s (3,456 k-points, 5 steps) on 4 vCPUs.", "r²SCAN single point, 11 runs (light settings): from 2 s (2 atoms, 2,048 k-points) to 22 s (4 atoms, 1,024 k-points, spin-polarised) on 4 vCPUs (Intel Xeon), summing to 1.8 min.", "r²SCAN single point, 2 runs (2 atoms, spin-polarised, light settings): 5 s (2,048 k-points) and 7 s (13×13×13 k-mesh) on 4 vCPUs (Intel Xeon).", "r²SCAN single point with band energies (2 atoms, 1,458 k-points, bands at 248 k-points): 7 s on 4 vCPUs (AMD EPYC 7R43).", "Together these used 10 vCPU-minutes."]}}